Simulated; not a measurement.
{"formula": "NaAgBr4", "space_group": "P2_1/c", "property": "effective masses", "method": {"name": "r²SCAN+rVV10 without spin–orbit coupling or phonons, as the bare bands' conductivity masses, averaged over each edge's carriers at 300 K", "program": "The DFT code and BoltzTraP2 26.3.1"}, "notes": ["The layers lie in the ab plane.", "A carrier's mass is the harmonic mean over directions.", "The distance to the next band is the least at one k-point, among the states within 0.1 eV of the edge.", "Coordinates of k are in the reciprocal axes of the conventional cell."], "caution": "Some of these results are doubtful; see the notes after them.", "values": {"electron_mass_mₑ": 1.0, "electron_masses_by_direction_mₑ": {"at 17° from the normal to the ab plane": 0.64, "at 17° from a": 0.97, "along b": 3.1}, "electron_mass_within_layers_mₑ": 1.4, "electron_density_of_states_mass_mₑ": 1.3, "effective_density_of_conduction_states_at_300_K_per_cm3": 3.7e+19, "conduction_bottom_at": "zone-boundary point k = (0.5, 0, −1)", "distance_to_the_next_conduction_band_eV": 0.49, "hole_mass_mₑ": 2.7, "hole_masses_by_direction_mₑ": {"at 5° from c": 1.4, "at 5° from the normal to the bc plane": 5.0, "along b": 5.5}, "hole_mass_within_layers_mₑ": 4.0, "hole_density_of_states_mass_mₑ": 4.3, "effective_density_of_valence_states_at_300_K_per_cm3": 2.3e+20, "valence_top_at": "zone-boundary point k = (0.5, 0, −1)", "distance_to_the_next_valence_band_eV": 0.03}, "structure": {"cell": {"a": 6.949, "b": 4.197, "c": 13.723, "beta": 122.75}, "sites": [["Na", "2a", 0, 0, 0], ["Ag", "2d", 0.5, 0, 0.5], ["Br", "4e", 0.0768, -0.0047, 0.378], ["Br", "4e", 0.4948, 0.6461, 0.6447]], "relaxed_in": "r²SCAN+rVV10", "starting_structure": "a calculated one from the Alexandria database"}, "ground_state": {"method": "r²SCAN+rVV10", "program": "dft", "energy_above_hull_meV_per_atom": 42, "magnetic_order": "none"}, "notes_on_the_results": {"notes": ["HSE06 puts the valence top at Γ, so the holes' masses may differ from these.", "The gap of these bands, 0.55 eV, is well under HSE06's with spin–orbit coupling, 1.05, so their edges may be other states than the real ones, or have other shapes.", "The remaining notes are on the crystal's structure and ground state.", "At its size, the gap in r²SCAN+rVV10 is typically 20 to 40% too narrow, by our tests, and can be under half the real one."], "on_the_method": {"known_error": "These bands' gap is far from HSE06's, which our tests don't cover, and a light band's mass can then be off by a factor of two or more."}}, "run_times": {"this_property": ["r²SCAN+rVV10 single point with band energies, 6 runs (12 atoms, 72 k-points): from 7 s (bands at 48 k-points) to 36 s (bands at 320 k-points) on 16 vCPUs (Intel Xeon), summing to 2.2 min.", "r²SCAN+rVV10 single point with band energies (12 atoms, 72 k-points, bands at 1 k-point): 11 s on 4 vCPUs (Intel Xeon).", "BoltzTraP2, band interpolation and Boltzmann transport (12 atoms, 9 bands, 566 irreducible k-points): 27 s on 4 vCPUs (AMD EPYC).", "Together these used 37 vCPU-minutes."]}}